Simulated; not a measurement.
{"formula": "La12YMg3", "space_group": "P4/mmm", "property": "Bader charges", "method": {"name": "r²SCAN, with Bader's analysis of the density", "program": "our DFT code", "known_error": "In our tests on over 100 crystals, our DFT code's and VASP's mean charges of an element differed by 0.01 e in the median, and by about 0.3 e at most, in perchlorates, where our DFT code's match a calculation with all the electrons."}, "notes": ["Sites are numbered by element in the order of the structure's list, and are given only where an element's atoms differ by 0.05 e or more.", "A Bader charge is not an oxidation state: in a salt it's usually smaller, and in an alloy it also counts how the atoms share the space.", "Our own script averages the atoms' charges, and gives any maximum of the density on a bond between two like atoms of a non-metal or metalloid to those atoms.", "The remaining notes are on the crystal's structure and ground state.", "r²SCAN can give a metal moments that are too large, or that the real one lacks, and can choose the wrong order."], "caution": "Some of these results are doubtful; see the notes after them.", "values": {"mean_charges_e": null}, "structure": {"cell": {"a": 5.196, "c": 20.764}, "sites": [["La", "1a", 0, 0, 0], ["La", "1b", 0, 0, 0.5], ["La", "2g", 0, 0, 0.2554], ["La", "4i", 0, 0.5, 0.1291], ["La", "4i", 0, 0.5, 0.3771], ["Y", "1c", 0.5, 0.5, 0], ["Mg", "1d", 0.5, 0.5, 0.5], ["Mg", "2h", 0.5, 0.5, 0.2544]], "relaxed_in": "r²SCAN", "starting_structure": "a calculated one from the Alexandria database"}, "ground_state": {"method": "r²SCAN", "program": "our DFT code", "energy_above_hull_meV_per_atom": 33, "magnetic_order": "antiferromagnetic"}, "notes_on_the_results": {"notes": ["A run for this analysis departs from the ground state's: a moment differs by 0.28 μB. So one of the two isn't converged, or they are in different states. For that reason its figures, which follow, don't count as the crystal's values.", "Bader charges, in e, as each element's mean: La +0.13, Y +0.13 and Mg −0.57.", "Where an element's atoms differ, their charges by site are: La1 +0.02, La2 +0.19, La3 +0.14, La4 +0.07 and La5 +0.20.", "The atoms' regions have mean volumes, in Å³, of: La 36.2, Y 33.0 and Mg 31.1."]}, "run_times": {"this_property": ["Our DFT code, r²SCAN single point with Bader charges (32 atoms, 243 k-points, spin-polarised): 5.2 min on 16 vCPUs (AMD EPYC).", "Our DFT code, r²SCAN single point with Bader charges (32 atoms, 243 k-points, spin-polarised): 3.5 min on 32 vCPUs (AMD EPYC).", "Together these used 3.3 vCPU-hours."]}}